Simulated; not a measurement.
{"formula": "Ag3PdCl8", "space_group": "R-3m", "property": "band gap", "method": {"name": "HSE06, without phonons or spin–orbit coupling", "program": "dft", "known_error": "In our tests HSE06 and r²SCAN disagreed on which magnets are half-metals, as on Co₂MnSi and Co₂FeSi, and we have no test of one spin's gap against measurement."}, "notes": ["HSE06 exaggerates a metal's splitting of the spins, and can make a half-metal of one that really has no such gap, or no moments.", "The calculation keeps the crystal's symmetry, so it could miss a gap that needs orbitals or charges to order, or atoms to pair.", "The remaining notes are on the crystal's structure and ground state.", "Without a U, r²SCAN+rVV10 can turn an insulating oxide or halide with moments into a metal.", "r²SCAN+rVV10 can give a metal moments that are too large, or that the real one lacks, and can choose the wrong order."], "caution": "The crystal's structure or ground state is in some doubt; see the notes after the results.", "values": {"band_gap_eV": 0.0, "gap_of_one_spin_eV": 1.09, "sizes_of_the_largest_moments_within_atomic_spheres_μB": {"Ag": 0.19, "Cl": 0.15}}, "structure": {"cell": {"a": 7.8, "c": 16.377}, "sites": [["Ag", "9d", 0.5, 0, 0.5], ["Pd", "3b", 0, 0, 0.5], ["Cl", "6c", 0, 0, 0.2334], ["Cl", "18h", 0.1403, 0.8597, 0.5832]], "relaxed_in": "r²SCAN+rVV10", "starting_structure": "a calculated one from the Alexandria database"}, "ground_state": {"method": "r²SCAN+rVV10", "program": "dft", "energy_above_hull_meV_per_atom": 42, "band_gap_eV": 0.0, "magnetic_order": "ferromagnetic", "kind_of_order_is_decided_in_this_method": false}, "notes_on_the_results": {"notes": ["It is a half-metal in HSE06: the majority spin has a gap of 1.09 eV, with the Fermi level about 0.4 eV above the gap's lower edge.", "In r²SCAN+rVV10 it is a half-metal too.", "The remaining notes are on the crystal's structure and ground state.", "The crystal's relaxation began in space group C2/m with 12 atoms in the primitive cell, and ended within 0.03 Å of the higher symmetry of space group R-3m.", "The magnetic order is undecided, since a rougher run with opposed spins, which are slight within the atomic spheres, ended near or below parallel spins and wasn't followed up."]}, "run_times": {"this_property": ["HSE06 single point with band energies (12 atoms, 48 k-points, bands at 8 k-points, spin-polarised): 3.0 min on 16 vCPUs (Intel Xeon).", "PBEsol+U single point (12 atoms, 2×2×2 k-mesh, spin-polarised): 8 s on 4 vCPUs (Intel Xeon).", "HSE06 single point (12 atoms, 48 k-points, spin-polarised): 1.9 min on 16 vCPUs (Intel Xeon).", "Together these used 79 vCPU-minutes."]}}